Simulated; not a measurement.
{"formula": "Mg2SiO4", "space_group": "Cmc2_1", "property": "point defect", "of": {"defect": "Ho on Mg's site", "site": ["Mg", "4a", 0, 0.1091, 0]}, "method": {"name": "r²SCAN supercell at one k-point, searched from several starting structures in PBEsol, relaxed in VASP, given its energies by single points in our DFT code, corrected for its size, and set against HSE06's band edges, with the 4f electrons of Ho held in the core, as many as Ho³⁺ has", "program": "VASP 6.6.1 for the supercells' structures, with our DFT code for their energies, our DFT code for the band edges and the permittivity, and pydefect 0.10.1 for the correction", "known_error": "This sort of defect wasn't checked systematically, but donors' levels deeper than 0.1 eV were 0.4 eV from measured ones on average, and anion vacancies' 0.6 eV; any level at which the 4f shell of Ho gains or loses an electron is missing, and so is any charge that needs one; formation energies were 0.5 eV off for Schottky and Frenkel pairs, nearly all in halides, and a like calculation of neutral oxygen vacancies was 0.8 eV off. All those tests but the oxygen vacancies' had VASP's energies for the supercells, and not our DFT code's. The cells weren't relaxed again in our DFT code, which would usually change the energies only slightly. A capture's relaxation and emission peak are more sensitive to that."}, "notes": ["Charges from +1 to −1 were calculated, in a supercell of 112 atoms whose images lie 10.9 Å apart. There, at one mean-value k-point, away from Γ, VASP relaxed twelve defect structures with PBEsol, and then, with r²SCAN, the best at each charge that the defect held. A relaxation stops, often at its first step in the second functional, once it is predicted to gain under 4 meV more in the first or 8 meV in the second, and that gain is counted. One that runs out of steps may have up to 50 meV left. The size correction (after Kumagai and Oba) uses a static permittivity of 10.6 to 18.4 by axis. Of two sites it is on the one that is lowest at a charge of +1, by 1.36 eV in PBEsol. Its other charges were started only there, and on another site its levels may differ.", "The 4f electrons of Ho are held in the core, so any band edge, level or trapping that they would bring is left out.", "This Ho has its usual valence at a charge of +1, so at −1 the last electrons may be trapped on the host's atoms beside it. Only the nearest neighbours are listed, so longer bonds may be left out. HSE06 often makes so wide a gap too narrow, by a few tenths of an eV or, in the widest, by over 2 eV, so levels may lie further from one edge or both than is given, and one just inside the true gap may be missed. The edges' error also passes into the formation energies of charged states, and of those with a shallow or localised carrier.", "The remaining notes are on the crystal's structure and ground state.", "The gap in r²SCAN is typically 20 to 30% too narrow, by our tests."], "caution": "Some of these results are doubtful; see the notes after them.", "values": {"host_band_gap_eV": 6.74, "stable_charges": [1, -1], "transition_levels": [{"charges": "+1/-1", "above_valence_band_eV": 5.83, "below_conduction_band_eV": 0.92}], "formation_energy_with_fermi_level_at_valence_band_top_eV": {"+1": -3.31, "0": 2.69, "-1": 8.35}, "formation_energy_with_fermi_level_in_mid_gap_eV": 0.06, "growth_for_these_energies": {"favours_the_defect": "most", "chemical_potentials_from_elements_at_0_K_eV": {"Ho": -3.13, "Mg": -1.35}, "in_equilibrium_with": ["the phases into which the crystal would decompose, in its place", "elemental Si", "solid Mg₁₄Si₅O₂₄", "solid MgSiO₃ from the Materials Project", "solid Ho₂SiO₅ (structure by analogy)"]}, "capture_of_a_carrier": {"charge_before": -1, "captures": "hole", "zero_phonon_line_eV": 5.66, "relaxation_energy_eV": 1.62, "mean_phonon_energy_meV": 75, "huang_rhys_factor": 21.7, "classical_barrier_to_nonradiative_capture_eV": 2.51, "emission_peak_if_radiative_eV": 4.04, "emission_width_at_300_K_eV": 0.87}}, "structure": {"cell": {"a": 2.765, "b": 9.376, "c": 9.366}, "sites": [["Mg", "4a", 0, 0.1091, 0], ["Mg", "4a", 0, 0.3613, 0.169], ["Si", "4a", 0, 0.373, 0.8143], ["O", "4a", 0, 0.0061, 0.253], ["O", "4a", 0, 0.2477, 0.361], ["O", "4a", 0, 0.2946, 0.642], ["O", "4a", 0, 0.4548, 0.9776]], "relaxed_in": "r²SCAN", "starting_structure": "a calculated one from the Materials Project"}, "ground_state": {"method": "r²SCAN", "program": "our DFT code", "energy_above_hull_meV_per_atom": 208, "magnetic_order": "none"}, "notes_on_the_results": {"notes": ["Aligned by the mean electrostatic potential, HSE06's valence-band top lies 0.91 eV below r²SCAN's, and its conduction-band bottom 0.12 eV above r²SCAN's, whose gap is 5.71 eV with the supercell's settings. Unless it is said below, a deep level stays put while those edges move, so its depth changes by that edge's shift.", "The formation energies and levels are from single points in our DFT code with r²SCAN, at the same k-point, on the structures that VASP relaxed: the perfect cell's and the defect's at charges of +1, 0 and −1. The elements' energies are our DFT code's too, as the chemical potentials are. The structures, the spins, the orbitals that decide which states count and the relaxation that follows a capture are VASP's. So are r²SCAN's own gap and band edges above, and the energy by which the perfect crystal traps a carrier, which therefore compares only roughly with the energies here. Our DFT code holds the 4f electrons of Ho in the core too, with an f projector that was set by agreement with VASP.", "The level (+1/−1) takes more than one electron at once (negative U), and there the charge 0 lies 0.17 eV higher.", "At a charge of +1, it has 8 O at 2.17 to 2.58 Å, where Mg had 8 O at 2.01 to 2.56 Å. At a charge of −1, it has 7 O at 2.26 to 2.42 Å and 1 Si at 2.66 Å, where Mg had 7 O at 2.01 to 2.55 Å, and lies 0.4 Å off the site.", "Lower forms of this crystal don't count as competing phases. So where a listed phase is only such a form with defects in it, as judged by its atoms' distances to their neighbours, its energy is raised by this crystal's height above that form. These energies put the crystal 180 meV per atom above its competing phases of other formulas, so it is taken as level with them, which narrows the chemical potentials' range or fixes them.", "At a charge of −1 the defect can capture a hole from the valence-band top, which frees 5.66 eV. The atoms then move, by 2.0 amu^½ Å in mass-weighted distance, and give 1.62 eV to phonons, so the emission peaks at 4.04 eV. Of that relaxation, 0.46 eV is the correction for the cell's size, mostly for the ions' polarisation beyond it. The motion and its forces are only those within the cell. By the forces that set off that motion, the phonons' mean energy is 75 meV, and so the Huang–Rhys factor is 22. That makes the band 0.82 eV wide at half its height in the cold, and 0.87 eV at 300 K. The two states' parabolas cross 2.5 eV up, which is the classical barrier to capture without light. Any error in HSE06's gap passes into these energies. This capture is at the level (0/−1), 5.66 eV above the valence-band top and 1.09 eV below the conduction-band bottom. That isn't among the levels above, since the state at a charge of 0 misses being stable by 0.17 eV where it comes nearest. In that state, with one unpaired electron and 57% of the atoms' spin on one Si and one Ho, it has 7 O at 2.25 to 2.44 Å, where Mg had 7 O at 2.01 to 2.55 Å, and lies 0.4 Å off the site. Stiff modes rule the phonons' mean energy, so the Huang–Rhys factor is a lower bound. This isn't the light of a transition within Ho's own d or f shells, which wasn't calculated. The hole is taken from its band's edge, though by this method it first traps itself in this crystal, by 0.96 eV, which would lower the zero-phonon line by as much. In our tests in GaN, this method's emission peaks were 0.15 to 0.9 eV too low.", "O₂ is taken as no richer than at 1000 K and 1 bar, and all else is at 0 K. With the Fermi level less than 3.31 eV above the valence-band top its energy is below zero, so it would form until it had pushed the Fermi level back. No growth is in equilibrium with so unstable a crystal. Its own atoms' chemical potentials are on average 0.18 eV higher than those that are used, and one element's may be many times that, which would shift the formation energies, but not the levels.", "The remaining notes are on the crystal's structure and ground state.", "The crystal lies 208 meV per atom above another structure of this formula, a measured one (COD 9014297) in space group Pnma."]}, "run_times": {"this_property": ["Our DFT code, r²SCAN single point (14 atoms, 80 k-points): 11 s on 4 vCPUs (AMD EPYC).", "Our DFT code, HSE06 single point with band energies (14 atoms, 40 k-points, bands at 1 k-point): 22 s on 16 vCPUs (AMD EPYC).", "Our DFT code, r²SCAN single point with band energies (14 atoms, 225 k-points, bands at 4 k-points): 17 s on 4 vCPUs (AMD EPYC).", "Our DFT code, r²SCAN DFPT Γ-point phonons, permittivity and Born charges with their ground state (14 atoms, 80 k-points, further k-points of its own for the field's response): 29 s on 16 vCPUs (AMD EPYC).", "pydefect, finite-size charge corrections, 12 runs: 2 to 3 s each on 4 vCPUs (AMD EPYC), summing to 27 s.", "Our DFT code, r²SCAN single point, 3 runs (112 atoms, 1 k-point): from 23 s (charged cell) to 70 s (spin-polarised) on 16 vCPUs (Intel Xeon), summing to 2.1 min.", "Our DFT code, r²SCAN single point (112 atoms, 1 k-point): 92 s on 4 vCPUs (Intel Xeon).", "Its runs, timed or not, include those on the perfect crystal, and any on an element, but not those behind its hull of competing phases."]}}